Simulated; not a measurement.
{"formula": "Ca5Ga2N4", "space_group": "Cmce", "property": "lattice thermal conductivity", "of": {"temperature_K": 300}, "method": {"name": "the phonons' Boltzmann equation with three-phonon, four-phonon and isotope scattering but none by electrons or spins, and wave-like tunnelling between branches, on forces from r²SCAN", "program": "The DFT code, phono3py 4.13 and FourPhonon 1.3, with our own scripts for the force constants", "known_error": "In our test on six metals, against the lattice's part in published calculations that have the electrons' scattering, three came within 15% and three were about 2 to 4 times too high, and four carbides and nitrides that we checked for their high values were 4 to 9 times too high."}, "notes": ["The crystal is taken as perfectly ordered, and any mixing of its elements on one kind of site, as in a solid solution, would usually lower the conductivity, and greatly if their masses differ widely.", "The conductivity is a mean over directions, for the perfect lattice as it is at 0 K, whether or not that survives to this temperature.", "The force constants were fitted to the forces in 64 randomly displaced supercells, without the long-range forces of Born charges, which need a gap.", "The forces are those of the ferromagnetic state that was calculated, at 0 K. Heat that the spins carry is left out, and so is their scattering of phonons. That scattering would lower the lattice's part, above all where the spins are disordered.", "In r²SCAN the crystal has no gap, or one of under 0.1 eV. Heat that electrons carry, which is most of a good metal's, is left out, and so is their scattering of phonons. In our test, InAs, InSb and black phosphorus, whose calculated gaps are under 0.1 eV, came within 13% of their measured conductivities. Cu, TiC and θ-TaN came within 15% of the lattice's part in published calculations that have that scattering, but W was 4 times as high. Al was about 2 to 3.5 times as high as published even without it. TiN, HfN, TaC and NbC, which were checked for their high values, were 4 to 9 times as high as published lattice parts.", "The strongest bonds set the cubic forces' share, which says little of a loosely held atom.", "The carriers' medians are weighted by the heat that each mode carries, and that of the free path needn't be the product of the other two. These medians follow whichever modes still carry the heat, so more scattering can raise them.", "Branches are counted from the lowest at each wavevector.", "The phonons' mesh has 270 wavevectors, and a listed mode's share of the heat is that of all its equivalent wavevectors together. The modes nearest Γ also stand for the longer waves that the mesh misses, so their shares, and those of the lowest frequencies, depend on the mesh.", "Tunnelling between branches is in the conductivity, and is left out of the shares of the heat and of the medians.", "The grains' walls are taken to scatter every phonon. The values by axis within one grain have the bulk crystal's tunnelling.", "An element's sites are numbered in the order in which the structure lists them.", "The heat capacity and the diffusivity too are the vibrations' alone.", "The supercells' electrons are smeared by 0.2 eV, which weakens any anomaly that comes from the Fermi surface.", "Wavevectors q are in the reciprocal axes of the conventional cell.", "The remaining notes are on the crystal's structure and ground state.", "r²SCAN can give a metal moments that are too large, or that the real one lacks, and can choose the wrong order."], "caution": "The crystal's structure or ground state is in some doubt; see the notes after the results.", "values": {"conductivity_W_per_m_K": 4.9, "conductivity_by_axis_W_per_m_K": {"a": 5.1, "b": 5.5, "c": 4.1}, "isotopically_pure_conductivity_W_per_m_K": 5.0, "conductivity_in_100_nm_grains_W_per_m_K": 3.1, "conductivity_by_axis_within_one_100_nm_grain_W_per_m_K": {"a": 3.3, "b": 3.4, "c": 2.7}, "frequency_below_which_heat_is_carried_in_100_nm_grains_cm-1": {"50%": 80, "90%": 229}, "percent_of_heat_by_the_lowest_three_branches_in_100_nm_grains": 46, "lattice_thermal_diffusivity_mm2_per_s": 2.4, "isochoric_heat_capacity_MJ_per_m3_K": 2.02, "heat_carriers": {"median_free_path_nm": 46, "median_speed_km_per_s": 3.4, "median_lifetime_ps": 11, "percent_of_heat_capacity_that_carries_half_the_heat": 0.58}, "frequency_below_which_heat_is_carried_cm-1": {"50%": 60, "90%": 175}, "percent_of_heat_by_frequency_cm-1": {"0 to 25": 7, "25 to 50": 35, "50 to 75": 23, "75 to 100": 10, "100 to 125": 7, "125 to 150": 5, "150 to 175": 3, "175 to 200": 2, "200 to 225": 1, "225 to 250": 2, "over 250": 4}, "percent_of_heat_by_branch": {"1": 31, "2": 18, "3": 14, "4": 5, "5": 6, "6": 1, "7 to 66": 25}, "modes_that_carry_the_most_heat": [{"branch": 1, "at": "q = (0, 1/5, 0)", "equivalent_wavevectors": 2, "frequency_cm-1": 22, "speed_km_per_s": 3.6, "lifetime_ps": 180, "percent_of_heat": 5.6}, {"branch": 1, "at": "q = (1/9, 0, 0)", "equivalent_wavevectors": 2, "frequency_cm-1": 27, "speed_km_per_s": 3.5, "lifetime_ps": 120, "percent_of_heat": 5.4}, {"branch": 3, "at": "q = (0, 1/5, 0)", "equivalent_wavevectors": 2, "frequency_cm-1": 39, "speed_km_per_s": 6.3, "lifetime_ps": 34, "percent_of_heat": 3.3}, {"branch": 3, "at": "q = (1/9, 1/5, 0)", "equivalent_wavevectors": 4, "frequency_cm-1": 60, "speed_km_per_s": 5.8, "lifetime_ps": 16, "percent_of_heat": 2.9}, {"branch": 1, "at": "q = (0, 1/5, 1/3)", "equivalent_wavevectors": 4, "frequency_cm-1": 36, "speed_km_per_s": 3.6, "lifetime_ps": 37, "percent_of_heat": 2.8}, {"branch": 1, "at": "q = (0, 0, 1/3)", "equivalent_wavevectors": 2, "frequency_cm-1": 30, "speed_km_per_s": 3.7, "lifetime_ps": 48, "percent_of_heat": 2.5}, {"branch": 3, "at": "q = (0, 0, 1/3)", "equivalent_wavevectors": 2, "frequency_cm-1": 48, "speed_km_per_s": 5.8, "lifetime_ps": 19, "percent_of_heat": 2.4}, {"branch": 5, "at": "q = (1/9, 1/5, 1/3)", "equivalent_wavevectors": 8, "frequency_cm-1": 75, "speed_km_per_s": 5.0, "lifetime_ps": 9.2, "percent_of_heat": 2.3}], "heat_capacity_weighted_anharmonic_linewidth_percent_of_frequency": 1.7, "cubic_forces_at_classical_thermal_displacements_percent_of_harmonic": 20, "four_phonon_percent_of_heat_carrying_phonons_scattering": 6, "tunnelling_percent_of_conductivity": 6}, "structure": {"cell": {"a": 4.845, "b": 11.107, "c": 14.264}, "sites": [["Ca", "4a", 0, 0, 0], ["Ca", "8f", 0, 0.1157, 0.3267], ["Ca", "8f", 0, 0.2283, 0.5802], ["Ga", "8f", 0, 0.0929, 0.808], ["N", "8f", 0, 0.0794, 0.1572], ["N", "8f", 0, 0.1943, 0.9191]], "relaxed_in": "r²SCAN", "starting_structure": "a calculated one from the Materials Project"}, "ground_state": {"method": "r²SCAN", "program": "dft", "energy_above_hull_meV_per_atom": 0, "magnetic_order": "ferromagnetic", "kind_of_order_is_decided_in_this_method": false}, "notes_on_the_results": {"notes": ["The conductivity would be 6% higher without four-phonon scattering, and unchanged in the relaxation-time approximation.", "Our own correction for the longest sound waves, which phono3py's mesh samples poorly, gives 16% of the conductivity.", "Tunnelling isn't calculated again for the mean values without four-phonon scattering, with one isotope of each element and in grains, but is held at 0.30 W/(m K).", "By the fitted force constants, the lowest optical mode at Γ is 74 cm⁻¹, moving the atoms mostly along a, with 61% of its kinetic energy on Ga and 30% on Ca (20% on Ca3); and the lowest mode of the waves that double the cell, at q = (0, 0, 1/2), is 43 cm⁻¹, moving the atoms mostly along a, with 44% of its kinetic energy on Ca (19% on Ca3 and 17% on Ca2), 43% on Ga and 13% on N.", "A separate calculation of its harmonic spectrum, by frozen waves, found no imaginary mode at its own wavevectors.", "The remaining notes are on the crystal's structure and ground state.", "The magnetic order is undecided, since no order with opposed spins was tried."]}, "run_times": {"this_property": ["Drawing of randomly displaced supercells: 2 s on 4 vCPUs (Intel Xeon).", "r²SCAN single point, 66 runs (spin-polarised): from 68 s (66 atoms, 20 k-points) to 4.7 min (110 atoms, 16 k-points) on 16 vCPUs (AMD EPYC), summing to 2.9 h.", "r²SCAN single point, 2 runs (110 atoms, 36 k-points, spin-polarised): 5.2 to 6.0 min each on 32 vCPUs (AMD EPYC).", "phono3py and FourPhonon, phonon Boltzmann transport with three-phonon scattering and randomly sampled four-phonon processes, after a fit of force constants to given forces (22 atoms, 270 three-phonon q-points): 3.3 min on 16 vCPUs (Intel Xeon).", "Together these used 54 vCPU-hours."]}}